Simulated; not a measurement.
{"material": "amorphous SiO₂/largely crystalline HfO₂ with an oxide layer of 50% Rb and 50% Tb", "family": "dipole layers between amorphous silica and largely crystalline hafnia", "design": {"dopant": "Rb", "codopant": "Tb", "share": 50}, "added_cations_1e14_per_cm2": {"Rb": 3.63, "Tb": 3.63}, "method": "Learned potentials made this structure. NEP89 quenched the two films, and PET-MAD relaxed them, and then, with every mass set to 25 u, melted the middle of the stack at 5000 K, held it at 3200 K for 4.5 ps, cooled it to 1400 K in 9 ps and then to 100 K, and relaxed it. r²SCAN in our DFT code at 500 eV (PAW, Γ point, dipole correction) then relaxed it for up to 12 steps, towards 0.12 eV/Å. Atoms tagged 0 stayed where the potentials put them, and those tagged 2 moved as one body. The undoped stacks' and crystalline oxides' values were calculated beforehand in our DFT code, with the same PAW files. A threshold shift is the vacuum step of a blank, which is the same stack with a layer of HfO₂, less this stack's. The learned potential is poor for open 4f shells, so it melted Y in place of Tb, and only the DFT relaxation tells the two apart. There Tb is trivalent, with its 4f electrons held in the core, so their levels are left out of the gap.", "check_against_measurements": "This method missed its check: for six elements, differences between mean shifts were 0.32 V off, where 0.25 was allowed and predicting no change gives 0.44. That supports a large change's direction, and not its size. The other quantities are unchecked. No measured shift was compared for Rb. No measured shift was compared for Tb.", "limits": "There is no silicon channel, gate metal or fixed charge, and the layer was put at the interface by hand. The potentials have no explicit long-range electrostatics. PET-MAD's energies favour large dipoles more than r²SCAN's do, so it probably exaggerates differences between layers. The slab's free faces can set its gap. The melt's height is fixed by an assumed volume for each oxide, which the added thickness mostly repeats.", "note": "This is one small glass. Its step scatters from glass to glass by 0.6 to 1.2 V, depending on the layer, so only the mean of many is a prediction. A state's shares are as our DFT code divides it among the atoms, and another division would give other shares.", "caution": "Some of these results are doubtful; see the notes after them.", "zero_of_the_shifts": "The blank only adds HfO₂ to HfO₂, which should shift nothing, yet its vacuum step lies 0.26 ± 0.05 V from that of the stack with no layer, for an unknown cause. So the zero of these shifts is unsure by about that much, and those from the blank were mostly more negative than the measured ones.", "threshold_shift_of_all_cells_V": {"mean": -1.155, "standard_error": 0.095, "cells": 125, "mean_from_the_stack_with_no_layer": -0.887}, "r2SCAN": {"vacuum_step_hafnia_less_silica_eV": 1.752, "slab_gap_eV": 1.587, "highest_filled_state_shares": {"O": 0.94, "Si": 0.0, "Hf": 0.05, "Tb": 0.0, "Rb": 0.02}, "lowest_empty_state_shares": {"O": 0.61, "Si": 0.37, "Hf": 0.0, "Tb": 0.01, "Rb": 0.01}, "threshold_shift_V": -2.923, "largest_force_left_eV_per_angstrom": 0.1, "dopants": {"Rb": {"effective_coordination_number": 4.35, "oxygen_bond_angstrom": 2.822, "share_of_its_oxygens_on_Si": 0.41, "share_of_its_oxygens_on_Hf": 0.71}, "Tb": {"effective_coordination_number": 4.49, "oxygen_bond_angstrom": 2.206, "share_of_its_oxygens_on_Si": 0.59, "share_of_its_oxygens_on_Hf": 0.41}}, "Si_O_Si_bridges": 42, "oxygens_on_one_Si": 11, "O_O_bonds": 0}, "structure_from_the_learned_potentials": {"cell_angstrom": [10.5, 10.5, 29.0], "elements": "O O O O O Si Si O O O O O O O Si O O Si O O O Si Si Si Si O O Si O O O Si O Si O O O O O O O Si O O O Si O Si O O Si Si O O Si O Si O O Si Si O O O Si O Si O O Si O Si Hf Hf Hf Hf Hf O O O O Hf O O Hf O Hf Hf Hf O O O O Hf O Hf O O O O O O O O O O O O O O O Hf Hf O Hf O Hf O O O Hf O Hf O O O O Hf O Hf O Hf Hf Hf O O O O O O O O O Hf O O Tb Rb O O O O Rb Tb Rb O Tb Rb Tb O", "tags": "1110111100111110000111101000101100000110110110000100000100101100011000012121212121222121221112221112222122112112122122121111221111112122122122111111111111111111", "positions_angstrom": [[1.701, 5.236, 12.08], [2.031, 7.388, 10.257], [2.448, 4.82, 9.776], [6.349, 4.383, 5.622], [6.826, 9.162, 8.879], [2.624, 5.938, 10.951], [4.172, 2.723, 13.627], [5.094, 4.616, 10.13], [3.03, 7.819, 5.974], [0.044, 4.913, 8.352], [9.479, 8.701, 9.949], [2.637, 3.268, 13.442], [5.186, 0.043, 10.504], [6.635, 6.136, 11.892], [7.621, 9.797, 14.658], [4.617, 9.996, 6.143], [5.6, 1.878, 5.628], [1.66, 4.864, 8.409], [2.139, 3.711, 7.376], [5.304, 3.823, 13.581], [4.109, 6.534, 11.203], [7.893, 2.383, 10.412], [2.35, 8.159, 8.908], [7.954, 4.515, 5.886], [5.638, 6.018, 10.694], [3.749, 8.804, 8.323], [10.024, 2.492, 7.308], [2.183, 3.877, 5.755], [6.663, 2.811, 9.505], [4.959, 3.397, 7.701], [2.576, 0.34, 10.863], [1.318, 3.634, 12.571], [3.728, 3.622, 5.326], [8.817, 10.15, 6.022], [9.662, 0.844, 5.291], [1.021, 2.878, 5.16], [1.15, 9.013, 8.321], [7.834, 2.756, 11.919], [6.244, 6.71, 9.321], [2.187, 6.271, 7.813], [9.181, 3.057, 9.685], [4.008, 1.115, 10.936], [5.723, 0.973, 8.101], [7.717, 0.694, 10.19], [0.24, 0.457, 9.607], [6.803, 7.678, 8.173], [1.872, 5.429, 5.347], [10.202, 9.527, 8.805], [5.679, 7.827, 7.004], [4.333, 1.559, 12.446], [5.149, 3.364, 6.074], [10.038, 2.383, 5.68], [9.385, 9.998, 7.523], [8.171, 4.303, 7.502], [5.798, 0.552, 6.519], [4.027, 2.312, 9.876], [9.48, 3.697, 8.25], [8.848, 3.365, 5.14], [0.232, 0.156, 12.208], [4.233, 8.568, 6.809], [6.363, 0.112, 9.372], [0.023, 3.579, 13.507], [7.244, 10.468, 6.139], [8.555, 5.945, 5.37], [9.135, 7.288, 6.089], [4.133, 1.967, 15.06], [5.164, 3.292, 9.275], [8.223, 7.359, 7.448], [0.26, 7.228, 6.267], [1.817, 6.752, 6.302], [8.934, 8.699, 5.287], [1.001, 0.898, 10.996], [0.966, 1.311, 23.424], [4.893, 4.713, 19.731], [3.56, 3.061, 22.339], [10.282, 8.217, 19.515], [8.808, 6.561, 22.316], [8.016, 8.588, 13.602], [2.444, 4.81, 22.043], [6.345, 8.531, 17.855], [7.689, 4.812, 22.031], [4.85, 0.58, 16.247], [4.931, 3.065, 23.812], [7.373, 10.055, 23.849], [6.225, 1.31, 23.435], [9.209, 10.013, 19.918], [3.561, 6.563, 22.336], [7.679, 2.847, 17.684], [8.806, 10.061, 22.315], [2.117, 3.059, 23.86], [8.429, 4.793, 18.111], [0.546, 6.18, 18.723], [3.874, 8.221, 18.35], [6.225, 4.811, 23.432], [10.175, 3.061, 23.791], [0.97, 4.808, 23.426], [6.492, 1.041, 17.449], [6.526, 6.314, 16.216], [6.126, 3.164, 18.982], [4.97, 1.317, 21.854], [4.971, 8.311, 21.852], [7.374, 6.561, 23.847], [2.116, 6.561, 23.853], [1.498, 0.744, 19.431], [7.69, 8.31, 22.028], [10.217, 1.314, 21.834], [3.918, 2.974, 20.281], [8.834, 3.041, 20.245], [10.218, 8.315, 21.836], [3.884, 1.017, 18.019], [6.007, 9.933, 14.954], [6.227, 8.308, 23.431], [7.426, 6.641, 17.932], [7.373, 3.062, 23.849], [0.969, 8.312, 23.423], [3.786, 6.507, 20.296], [3.558, 10.064, 22.335], [4.929, 10.064, 23.807], [8.381, 9.81, 16.078], [2.115, 10.062, 23.856], [2.421, 9.826, 18.433], [9.02, 6.628, 20.23], [5.048, 1.329, 19.624], [6.428, 10.209, 19.725], [10.176, 6.562, 23.79], [4.93, 6.563, 23.812], [0.534, 3.306, 18.971], [5.268, 8.437, 19.734], [0.634, 9.323, 17.714], [2.518, 6.591, 18.584], [6.176, 6.425, 19.445], [9.855, 4.769, 19.637], [8.807, 3.062, 22.316], [10.276, 1.549, 19.654], [2.442, 1.313, 22.041], [10.218, 4.809, 21.838], [9.018, 1.367, 18.011], [2.445, 8.315, 22.042], [4.968, 4.816, 21.853], [3.898, 10.054, 20.198], [10.174, 10.067, 23.789], [7.689, 1.31, 22.037], [3.423, 9.716, 16.201], [7.88, 9.981, 18.123], [7.706, 3.208, 15.769], [1.746, 8.273, 19.661], [8.83, 9.702, 11.868], [0.497, 0.261, 15.429], [8.83, 8.067, 18.029], [2.561, 6.79, 16.632], [1.174, 2.522, 11.328], [4.558, 6.943, 14.246], [3.992, 9.074, 12.929], [6.157, 5.762, 14.032], [10.5, 7.238, 15.839], [8.237, 0.553, 13.737], [4.505, 7.684, 16.229], [2.144, 3.531, 16.668], [8.541, 2.681, 13.886], [3.674, 4.942, 18.263]]}, "structure_after_r2SCAN": {"cell_angstrom": [10.5, 10.5, 29.0], "elements": "O O O O O Si Si O O O O O O O Si O O Si O O O Si Si Si Si O O Si O O O Si O Si O O O O O O O Si O O O Si O Si O O Si Si O O Si O Si O O Si Si O O O Si O Si O O Si O Si Hf Hf Hf Hf Hf O O O O Hf O O Hf O Hf Hf Hf O O O O Hf O Hf O O O O O O O O O O O O O O O Hf Hf O Hf O Hf O O O Hf O Hf O O O O Hf O Hf O Hf Hf Hf O O O O O O O O O Hf O O Tb Rb O O O O Rb Tb Rb O Tb Rb Tb O", "tags": "1110111100111110000111101000101100000110110110000100000100101100011000012121212121222121221112221112222122112112122122121111221111112122122122111111111111111111", "positions_angstrom": [[1.926, 5.151, 12.135], [2.076, 7.376, 10.29], [2.422, 4.816, 9.779], [6.349, 4.383, 5.622], [6.859, 9.152, 8.856], [2.725, 5.909, 10.954], [4.352, 2.527, 13.544], [4.987, 4.603, 10.045], [3.03, 7.819, 5.974], [0.044, 4.913, 8.352], [9.51, 8.593, 9.864], [2.806, 3.076, 13.46], [5.152, -0.086, 10.406], [6.81, 5.922, 11.689], [7.849, 9.41, 14.556], [4.617, 9.996, 6.143], [5.6, 1.878, 5.628], [1.66, 4.864, 8.409], [2.139, 3.711, 7.376], [5.456, 3.624, 13.354], [4.201, 6.552, 11.141], [7.907, 2.35, 10.449], [2.362, 8.243, 8.993], [7.954, 4.515, 5.886], [5.683, 5.94, 10.624], [3.749, 8.804, 8.323], [10.024, 2.492, 7.308], [2.183, 3.877, 5.755], [6.628, 2.802, 9.613], [4.959, 3.397, 7.701], [2.554, 0.198, 10.755], [1.523, 3.543, 12.594], [3.728, 3.622, 5.326], [8.817, 10.15, 6.022], [9.662, 0.844, 5.291], [1.021, 2.878, 5.16], [1.15, 9.013, 8.321], [7.978, 2.668, 11.965], [6.245, 6.661, 9.251], [2.187, 6.271, 7.813], [9.161, 3.037, 9.664], [3.988, 0.983, 10.856], [5.723, 0.973, 8.101], [7.71, 0.675, 10.162], [0.197, 0.443, 9.623], [6.803, 7.678, 8.173], [1.872, 5.429, 5.347], [10.202, 9.527, 8.805], [5.679, 7.827, 7.004], [4.362, 1.36, 12.354], [5.149, 3.364, 6.074], [10.038, 2.383, 5.68], [9.385, 9.998, 7.523], [8.171, 4.303, 7.502], [5.798, 0.552, 6.519], [4.003, 2.221, 9.829], [9.48, 3.697, 8.25], [8.848, 3.365, 5.14], [0.244, 0.176, 12.216], [4.233, 8.568, 6.809], [6.374, 0.088, 9.359], [0.215, 3.509, 13.49], [7.244, 10.468, 6.139], [8.555, 5.945, 5.37], [9.135, 7.288, 6.089], [4.488, 1.701, 14.92], [5.136, 3.234, 9.281], [8.223, 7.359, 7.448], [0.26, 7.228, 6.267], [1.817, 6.752, 6.302], [8.934, 8.699, 5.287], [1.026, 0.866, 10.989], [1.377, 0.949, 23.183], [5.307, 4.382, 19.506], [3.971, 2.699, 22.098], [10.724, 7.845, 19.275], [9.22, 6.199, 22.075], [8.282, 8.249, 13.466], [2.855, 4.448, 21.802], [6.788, 8.171, 17.689], [8.1, 4.45, 21.79], [5.231, 0.322, 16.117], [5.342, 2.703, 23.571], [7.784, 9.693, 23.608], [6.636, 0.947, 23.194], [9.643, 9.655, 19.688], [3.972, 6.201, 22.095], [8.124, 2.51, 17.616], [9.218, 9.699, 22.074], [2.528, 2.696, 23.619], [8.88, 4.458, 17.877], [0.986, 5.811, 18.475], [4.327, 7.869, 18.136], [6.637, 4.449, 23.191], [10.586, 2.698, 23.55], [1.381, 4.446, 23.185], [6.912, 0.697, 17.253], [6.985, 6.025, 16.009], [6.539, 2.804, 18.817], [5.381, 0.955, 21.613], [5.382, 7.949, 21.611], [7.785, 6.199, 23.606], [2.527, 6.199, 23.612], [1.893, 0.43, 19.015], [8.101, 7.948, 21.787], [10.628, 0.952, 21.593], [4.309, 2.636, 20.031], [9.193, 2.688, 19.943], [10.629, 7.953, 21.595], [4.301, 0.744, 17.827], [6.254, 9.425, 14.92], [6.638, 7.946, 23.19], [7.88, 6.298, 17.75], [7.785, 2.7, 23.608], [1.38, 7.95, 23.182], [4.184, 6.134, 20.049], [3.97, 9.702, 22.094], [5.341, 9.702, 23.566], [8.732, 9.493, 15.881], [2.526, 9.699, 23.615], [2.852, 9.443, 18.161], [9.43, 6.276, 19.972], [5.448, 0.993, 19.458], [6.855, 9.867, 19.538], [10.587, 6.2, 23.549], [5.341, 6.2, 23.571], [0.972, 2.958, 18.848], [5.692, 8.086, 19.533], [1.067, 8.888, 17.456], [2.964, 6.242, 18.303], [6.604, 6.062, 19.237], [10.288, 4.43, 19.428], [9.218, 2.7, 22.075], [10.7, 1.182, 19.456], [2.853, 0.951, 21.8], [10.629, 4.447, 21.597], [9.47, 0.997, 17.781], [2.856, 7.952, 21.802], [5.379, 4.454, 21.612], [4.304, 9.709, 19.948], [10.585, 9.705, 23.548], [8.1, 0.948, 21.796], [3.785, 9.457, 16.064], [8.287, 9.632, 17.964], [8.065, 2.878, 15.676], [2.182, 7.918, 19.415], [8.909, 9.507, 11.824], [0.724, 0.079, 15.544], [9.261, 7.734, 17.793], [3.024, 6.532, 16.377], [1.328, 2.467, 11.301], [5.0, 6.704, 14.008], [4.05, 8.913, 13.032], [6.551, 5.446, 13.862], [10.946, 6.781, 15.671], [8.198, 0.233, 13.596], [5.027, 7.431, 16.033], [2.625, 2.929, 16.796], [8.89, 2.298, 13.854], [4.169, 4.628, 17.967]]}, "notes_on_the_results": {"known_limit": "Where our DFT code holds a lanthanide's 4f shell in the core, it uses pslibrary's PAW files with an added f projector. That projector was set by agreement with VASP, so a repeat in VASP isn't wholly independent. "}, "run_times": ["melt and quench of 2 cells with the learned potential PET-MAD, 64 runs (160 atoms): 2,003 to 4,885 s each on 4 vCPUs (AMD EPYC, Intel Xeon).", "r²SCAN relaxation in our DFT code, 125 runs (160 atoms): 117 to 984 s each on 16 vCPUs (AMD EPYC, Intel Xeon).", "HSE06 single point in our DFT code, 4 runs (160 atoms): 508 to 634 s each on 16 vCPUs (AMD EPYC)."]}